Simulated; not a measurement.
{"formula": "Ag2Sc2GeO6", "space_group": "C2/m", "property": "electric field gradients and quadrupole couplings", "method": {"name": "r²SCAN", "program": "dft", "known_error": "In our tests on 74 crystals, 83 quadrupole couplings of various elements lay typically 10% from the measured ones, and within 25% four times in five, though small ones can be far off."}, "notes": ["The gradients are for atoms at rest. Vzz is the tensor's principal value of largest size. A coupling is the size of eQVzz/h, for the isotope's tabulated quadrupole moment Q (Stone, IAEA, INDC(NDS)-0833, 2021). A site's number counts its element's sites in the structure's order.", "The remaining notes are on the crystal's structure and ground state.", "r²SCAN puts Cu's and Ag's filled d levels too high, so such a compound's gap is typically 0.8 to 1.5 eV too narrow, and can close."], "caution": "Some of these results are doubtful; see the notes after them.", "structure": {"cell": {"a": 5.334, "b": 9.336, "c": 6.272, "beta": 99.34}, "sites": [["Ag", "4g", 0, 0.1589, 0], ["Sc", "4h", 0, 0.3379, 0.5], ["Ge", "2c", 0, 0, 0.5], ["O", "4i", 0.3304, 0, 0.6522], ["O", "8j", 0.1175, 0.1554, 0.3346]], "relaxed_in": "r²SCAN", "starting_structure": "a calculated one from the Alexandria database"}, "values": {"sites": {"Ag": {"Vzz_1e21_V_per_m2": -19.1, "asymmetry": 0.07}, "Sc": {"Vzz_1e21_V_per_m2": 4.63, "asymmetry": 0.29, "Vzz_axis": "at 67° to its shortest bond (to O)", "isotope": "45Sc", "quadrupole_coupling_size_MHz": 24.6, "highest_NQR_line_MHz": 5.23}, "Ge": {"Vzz_1e21_V_per_m2": -7.52, "asymmetry": 0.37, "isotope": "73Ge", "quadrupole_coupling_size_MHz": 35.6, "highest_NQR_line_MHz": 5.87}, "O1": {"Vzz_1e21_V_per_m2": 6.65, "asymmetry": 0.02, "isotope": "17O", "quadrupole_coupling_size_MHz": 4.12, "highest_NQR_line_MHz": 1.24}, "O2": {"Vzz_1e21_V_per_m2": -5.23, "asymmetry": 0.97, "isotope": "17O", "quadrupole_coupling_size_MHz": 3.24, "highest_NQR_line_MHz": 0.861}}}, "ground_state": {"method": "r²SCAN", "program": "dft", "energy_above_hull_meV_per_atom": 88, "magnetic_order": "none"}, "notes_on_the_results": {"notes": ["Where the asymmetry is near 1, Vzz's sign and axis say little."]}, "run_times": {"this_property": ["r²SCAN single point with electric field gradients (11 atoms, 240 k-points): 17 s on 4 vCPUs (AMD EPYC)."]}}